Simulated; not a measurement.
{"formula": "ScMg2Ir2", "space_group": "Cmmm", "property": "plasma frequency and Fermi velocity", "method": {"name": "r²SCAN", "program": "The DFT code and BoltzTraP2 26.3.1", "known_error": "In our tests on 28 metals, its plasma frequencies missed the measured ones by 13% in the median and were mostly too high, most of all in the magnets Fe and FeSn, at 1.7 and 2.6 times the measured."}, "notes": ["BoltzTraP2 interpolated the bands from 396 irreducible k-points. The sums over the Fermi surface are at 300 K, without spin–orbit coupling. The plasma frequency is Drude's, unscreened. All electrons are taken to have one mean free path λ, which isn't calculated. Correlations that make electrons heavier are left out."], "structure": {"cell": {"a": 3.154, "b": 18.209, "c": 3.124}, "sites": [["Sc", "2a", 0, 0, 0], ["Mg", "4i", 0, 0.1719, 0], ["Ir", "4j", 0, 0.4099, 0.5]], "relaxed_in": "r²SCAN", "starting_structure": "a calculated one from the Alexandria database"}, "values": {"plasma_frequency_eV": 5.07, "rms_fermi_velocity_1e5_m_per_s": 7.71, "resistivity_times_mean_free_path_1e-16_ohm_m2": 15.9, "lowest_plasma_frequency_eV": 4.46, "highest_plasma_frequency_eV": 6.11, "resistivity_times_mean_free_path_along_best_axis_1e-16_ohm_m2": 11.8, "resistivity_times_mean_free_path_along_worst_axis_1e-16_ohm_m2": 19.9}, "ground_state": {"method": "r²SCAN", "program": "dft", "energy_above_hull_meV_per_atom": 93, "magnetic_order": "none"}, "notes_on_the_results": {"notes": ["The plasma frequency is 6.11 eV along b, 4.46 along c and 4.46 along a, with a root mean square of 5.07. On their own k-mesh, these sums have 0.30 states per eV and atom at the Fermi level.", "The resistivity times λ is 11.8 × 10⁻¹⁶ Ω m² along b, 18.9 along a and 19.9 along c, with a harmonic mean of 15.9."]}, "run_times": {"this_property": ["r²SCAN single point with band energies, 3 runs (5 atoms, 560 k-points): from 14 s (bands at 160 k-points) to 20 s (bands at 320 k-points) on 4 vCPUs (AMD EPYC), summing to 50 s.", "BoltzTraP2, band interpolation and Boltzmann transport, 2 runs (5 atoms, 6 bands): 13 s (160 irreducible k-points) and 13 s (396 irreducible k-points) on 4 vCPUs (Intel Xeon).", "Together these used 5.1 vCPU-minutes."]}}